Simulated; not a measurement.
{"formula": "K2Mg2AsP", "space_group": "P4mm", "property": "point defect", "of": {"defect": "Al on Mg's site"}, "method": {"name": "HSE06 supercell at one k-point, with the atoms held where r²SCAN+rVV10 left them after a search in PBEsol, and corrected for its size", "program": "VASP 6.6.1, with our DFT code for the band gap and the permittivities, and pydefect 0.10.1 for the correction"}, "notes": ["Charges from +1 to −1 were calculated, in a supercell of 48 atoms whose images lie 11.8 Å apart. There, at one mean-value k-point, away from Γ, VASP relaxed ten defect structures with PBEsol, and then, with r²SCAN+rVV10, the best at each charge that the defect held. A relaxation stops, often at its first step in the second functional, once it is predicted to gain under 4 meV more in the first or 8 meV in the second, and that gain is counted. One that runs out of steps may have up to 50 meV left. The size correction (after Kumagai and Oba) uses a static permittivity of 8.2 to 11.2 by axis.", "Only the nearest neighbours are listed, so longer bonds may be left out.", "A shallow level's depth isn't the hybrid's own, since the model takes its mass and permittivity from the study in r²SCAN.", "The remaining notes are on the crystal's structure and ground state.", "The gap in r²SCAN+rVV10 is typically 20 to 30% too narrow, by our tests."], "caution": "Some of these results are doubtful; see the notes after them.", "values": {"host_band_gap_eV": 2.27, "stable_charges": [1, 0], "transition_levels": [{"charges": "+1/0", "above_valence_band_eV": 2.24, "below_conduction_band_eV": 0.03, "kind": "shallow donor"}]}, "structure": {"cell": {"a": 4.481, "c": 7.607}, "sites": [["K", "1a", 0, 0, 0], ["K", "1b", 0.5, 0.5, 0.2791], ["Mg", "2c", 0.5, 0, 0.645], ["As", "1a", 0, 0, 0.4495], ["P", "1b", 0.5, 0.5, 0.8278]], "relaxed_in": "r²SCAN+rVV10", "starting_structure": "a calculated one from the Open Quantum Materials Database"}, "ground_state": {"method": "r²SCAN+rVV10", "program": "our DFT code", "energy_above_hull_meV_per_atom": 2, "magnetic_order": "none"}, "notes_on_the_results": {"notes": ["VASP then ran HSE06 on two of the defect's structures and on the perfect cell, with the atoms held. Those are the states that were stable in r²SCAN or might become so, and the hybrid hasn't tested any other charge. The valence-band top is the perfect cell's highest level, moved by r²SCAN's step from its k-point to the true top, and the gap of 2.3 eV is HSE06's by our DFT code.", "As the Fermi level rises through the gap, the defect's charge goes from +1 to 0. (+1/0) is shallow: no deeper state of its electron was found, and a hydrogen-like model with a calculated band mass of 0.21 free-electron masses binds it by roughly 0.028 eV. No negative state was found to be stable in the gap.", "Counting from the valence-band top, the study from r²SCAN+rVV10's energies, in the same gap, has (+1/0) shallow, about 0.028 eV from the conduction-band bottom by a hydrogen-like model.", "At a charge of +1, it has 2 P at 2.47 Å, 2 As at 2.56 Å and 4 Mg at 3.19 Å, where Mg had 2 P at 2.64 Å, 2 As at 2.69 Å and 4 Mg at 3.17 Å.", "In HSE06 some of the charge is in a band at a charge of 0, so that state is left out.", "At a charge of −1 the extra electrons spread widely from each of the search's usual starting structures that settled in PBEsol, whose conduction band lies too low. So four distorted starting structures were relaxed again at a k-point where that band lies 0.33 eV higher. None gave a settled structure with those electrons localised in the gap. A DX centre isn't ruled out.", "These further numbers aren't settled. A state at a charge of 0 isn't counted, since some of the charge is in a band. If it is counted, then by HSE06's own states, at +1 and 0, (+1/0) lies 0.33 eV inside the conduction band. The energy of so spread an electron depends on the cell. At its one k-point, the perfect crystal's lowest empty level lies 0.74 eV above the conduction-band bottom, and the electron gains up to 0.11 eV by exchange with itself."], "on_the_method": {"known_error": "Twenty donors' levels were 0.13 eV from measured ones on average, but the eight deeper than 0.1 eV were 0.3 off and the worst 1.2."}}, "run_times": {"this_property": ["Our DFT code, r²SCAN single point, 2 runs (6 atoms): 7 s (75 k-points) and 12 s (294 k-points) on 4 vCPUs (Intel Xeon).", "Our DFT code, r²SCAN single point with band energies, 3 runs (6 atoms): from 5 s (128 k-points, bands at 4 k-points) to 18 s (75 k-points, bands at 64 k-points) on 4 vCPUs, summing to 29 s.", "Our DFT code, HSE06 single point with band energies (6 atoms, 75 k-points, bands at 2 k-points): 14 s on 16 vCPUs (AMD EPYC).", "Our DFT code, r²SCAN DFPT Γ-point phonons, permittivity and Born charges with their ground state (6 atoms, 100 k-points, further k-points of its own for the field's response): 39 s on 4 vCPUs (AMD EPYC).", "pydefect, finite-size charge corrections, 10 runs: 2 to 3 s each on 4 vCPUs (AMD EPYC), summing to 22 s.", "Its runs, timed or not, include those on the perfect crystal, and the semilocal search for the defect's structures."]}}